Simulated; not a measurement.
{"formula": "SrBi(BF4)F6", "space_group": "P2_1/c", "property": "refractive index and optical absorption", "method": {"name": "r²SCAN by independent particles, moved to HSE06's gap, without excitons, local fields, phonons or spin–orbit coupling", "program": "dft", "known_error": "In our tests on 54 crystals with direct gaps over 1.2 eV, it missed the refractive index measured below the gap by 3% on average, while Abbe numbers were about a quarter too high, and absorption near the edge was often only half the measured."}, "notes": ["If p, d or f levels of Bi form a band edge, spin–orbit coupling mixes them, which can brighten a weak or forbidden transition, though not one that parity forbids, and can shrink the spread between polarisations.", "The onsets rest on HSE06's gap, which is too narrow in such halides, and leave out excitons, which lower a real edge and so take back part of that error. In our tests on five, that gap lay from 1.5 eV under the measured edge of absorption to 0.3 above it.", "The remaining notes are on the crystal's structure and ground state.", "The gap of a halide in r²SCAN is typically 25 to 35% too narrow, by our tests."], "values": {"refractive_index_at_long_wavelengths": 1.46, "electronic_permittivity": 2.12, "refractive_index_at_589_nm": 1.47, "refractive_index_at_589_nm_by_polarisation": {"at 29° from a": 1.46, "at 28° from c": 1.47, "along b": 1.48}, "birefringence_at_long_wavelengths": 0.016, "birefringence_at_589_nm": 0.017, "abbe_number": 51, "onset_of_direct_absorption_at_1_per_μm_eV": 5.39, "onset_above_band_gap_eV": 0.44, "onset_of_direct_absorption_at_10_per_μm_eV": 5.78, "direct_absorption_at_589_nm_per_μm": 0, "efficiency_of_an_ideal_solar_cell_0.5_μm_thick_by_direct_absorption_percent": 0.0}, "structure": {"cell": {"a": 8.761, "b": 10.22, "c": 8.697, "beta": 89.36}, "sites": [["Sr", "4e", 0.1883, 0.0293, 0.2542], ["Bi", "4e", 0.3209, 0.056, 0.7407], ["B", "4e", 0.0615, 0.747, 0.4991], ["F", "4e", -0.0045, 0.1664, 0.1171], ["F", "4e", 0.062, 0.1922, 0.4258], ["F", "4e", 0.0933, 0.0523, 0.7128], ["F", "4e", 0.1427, 0.6695, 0.6021], ["F", "4e", 0.1582, 0.6571, 0.938], ["F", "4e", 0.2868, 0.0672, 0.9698], ["F", "4e", 0.3206, 0.2476, 0.2333], ["F", "4e", 0.3347, 0.636, 0.2492], ["F", "4e", 0.3448, 0.0605, 0.5102], ["F", "4e", 0.4516, 0.5657, 0.7299]], "relaxed_in": "r²SCAN", "starting_structure": "a guess, made by putting other elements into another crystal's structure, and relaxing or resizing it with learned potentials"}, "ground_state": {"method": "r²SCAN", "program": "dft", "energy_above_hull_meV_per_atom": 0, "magnetic_order": "none"}, "notes_on_the_results": {"notes": ["Every transition is moved up by 1.47 eV, which makes the least direct gap 4.95 eV, as in HSE06. That is also its band gap.", "The transition across r²SCAN's least direct gap, at Γ, is forbidden or nearly so: its Kane energy 2|p|²/m is under 0.01 eV. No transition at that point up to 3.0 eV higher has a mean Kane energy of 1 eV.", "Direct absorption that is under 1 per μm, but can still matter in a thick piece, begins at the least direct gap of 4.95 eV.", "Some polarisation reaches 1 per μm at 5.30 eV, and at 5.46 eV all of them do, a spread of 0.16 eV. The first polarisation lies at 27° from a and the last at 14° from c, 76° apart.", "Up to 12 eV, the mean ε₂, smoothed by 0.1 eV, has peaks of 1.2 at 6.1 eV and 5.9 at 8.7 eV."]}, "run_times": {"this_property": ["HSE06 single point with band energies (52 atoms, 8 k-points, bands at 4 k-points): 42 s on 32 vCPUs (AMD EPYC).", "r²SCAN single point with independent-particle optics (52 atoms, 36 k-points, 378 bands, k·p interpolation between the k-points): 83 s on 16 vCPUs (AMD EPYC).", "r²SCAN single point with independent-particle optics (52 atoms, 36 k-points, 1 k-point for the optics, 103 empty bands): 45 s on 16 vCPUs (AMD EPYC).", "Together these used 57 vCPU-minutes."]}}